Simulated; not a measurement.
{"formula": "Mn2O3", "space_group": "Pbca", "property": "a calculation that gave no result", "of": "relaxed structure and ground state", "method": {"name": "r²SCAN", "program": "ABINIT 10.8.3", "in_general": "The crystal is relaxed with density functional theory in ABINIT, a plane-wave PAW code, using r²SCAN, a meta-GGA functional, with spin. DFT starts from a learned potential's guess (PET-MAD or PET-OMat) where that lies near the starting structure, and from the starting structure too where the guess goes far. A few collinear magnetic orders are tried wherever a moment survives, and the relaxation keeps the starting symmetry unless such an order lowers it. All this is at 0 K, for perfectly ordered crystals, without zero-point energy, spin–orbit coupling, a Hubbard U or long-range dispersion forces. ABINIT's PAW files are the JTH set, which was made with PBE."}, "notes": ["Its times may leave out other runs that it had begun."], "structure": {"relaxed_in": null, "starting_structure": "a measured one from the Crystallography Open Database", "before_relaxation": {"space_group": "Pbca", "cell": {"a": 9.405, "b": 9.423, "c": 9.416}, "sites": [["Mn", "4a", 0, 0, 0], ["Mn", "4b", 0, 0, 0.5], ["Mn", "8c", 0.0059, 0.2475, 0.2152], ["Mn", "8c", 0.2147, 0.0013, 0.753], ["Mn", "8c", 0.2456, 0.7149, 0.0046], ["O", "8c", 0.0805, 0.6276, 0.1492], ["O", "8c", 0.0851, 0.1299, 0.8557], ["O", "8c", 0.1241, 0.6469, 0.4196], ["O", "8c", 0.1343, 0.1471, 0.5869], ["O", "8c", 0.1443, 0.5824, 0.8745], ["O", "8c", 0.1503, 0.0847, 0.133]]}}, "notes_on_the_results": {"notes": ["It was stopped before it finished."]}, "run_times": {"this_calculation": ["The learned potential PET-OMat, first guess at the structure, which DFT may not use (80 atoms): 12 s on 4 vCPUs (Intel Xeon).", "ABINIT, r²SCAN single point (80 atoms, 8 k-points, spin-polarised, light settings): 99 min on 16 vCPUs (Intel Xeon).", "The learned potential PET-OMat, finite-difference Hessian to precondition DFT's relaxation (80 atoms): 20 s on 4 vCPUs (AMD EPYC).", "ABINIT, r²SCAN relaxation, unfinished (80 atoms, 36 k-points, spin-polarised): 8.0 h on 16 vCPUs (Intel Xeon).", "Together these used 154 vCPU-hours."]}}